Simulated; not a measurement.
{"formula": "V5WMo2", "space_group": "Pbam", "property": "Bader charges", "method": {"name": "r²SCAN, with Bader's analysis of the density", "program": "our DFT code", "known_error": "In our tests on over 100 crystals, our DFT code's and VASP's mean charges of an element differed by 0.01 e in the median, and by about 0.3 e at most, in perchlorates, where our DFT code's match a calculation with all the electrons."}, "notes": ["Sites are numbered by element in the order of the structure's list, and are given only where an element's atoms differ by 0.05 e or more.", "A Bader charge is not an oxidation state: in a salt it's usually smaller, and in an alloy it also counts how the atoms share the space.", "Our own script averages the atoms' charges, and gives any maximum of the density on a bond between two like atoms of a non-metal or metalloid to those atoms.", "Electrons between the atoms, as in an electride, count as an atom's unless the density has a maximum there.", "The values leave out spin–orbit coupling."], "structure": {"cell": {"a": 5.105, "b": 10.096, "c": 4.413}, "sites": [["V", "2a", 0, 0, 0], ["V", "4g", 0.1484, 0.251, 0], ["V", "4h", 0.1666, 0.6152, 0.5], ["W", "2c", 0, 0.5, 0], ["Mo", "4h", 0.1663, 0.8709, 0.5]], "relaxed_in": "r²SCAN", "starting_structure": "a calculated one from the Alexandria database"}, "values": {"mean_charges_e": {"V": 0.53, "W": -1.11, "Mo": -0.76}, "charges_of_unlike_sites_e": {"V1": 0.55, "V2": 0.48, "V3": 0.56}, "mean_basin_volumes_Å3": {"V": 11.4, "W": 19.9, "Mo": 18.4}}, "ground_state": {"method": "r²SCAN", "program": "our DFT code", "energy_above_hull_meV_per_atom": 81, "magnetic_order": "none"}, "run_times": {"this_property": ["Our DFT code, r²SCAN single point with Bader charges (16 atoms, 384 k-points): 22 s on 16 vCPUs (Intel Xeon)."]}}